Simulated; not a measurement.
{"formula": "MgAg", "space_group": "Pnma", "property": "relaxed structure and formation energy", "method": {"name": "r²SCAN", "program": "dft", "known_error": "On alloys and other crystals with few anions or none in our tests, it missed measured formation enthalpies by 0.05 eV per atom and volumes by 1.5% on average. Its competing phases and elements may have used any of our builds. Put on one zero, their energies agreed within 0.13 meV per atom in nine of ten, but about one magnetic run in fifty ended in another state."}, "notes": ["A learned potential took the relaxation's first steps, and DFT finished it. No distortion of lower symmetry was looked for, except any that an order of spins or orbitals brings, so the crystal may be unstable against one.", "The hull is built from a list of measured and predicted phases of these elements, in the same method. Most of those were relaxed by a learned potential and then loosely by DFT, which in a few left the potential's cell as it was.", "In our tests the cohesive energies of 22 transition metals missed by 0.4 eV per atom on average, and a compound carries its elements' errors in proportion.", "The states at the Fermi level are averaged over about 0.1 eV.", "The formation energy is relative to hcp Mg and fcc Ag."], "structure": {"cell": {"a": 5.314, "b": 4.784, "c": 5.718}, "sites": [["Mg", "4c", 0.1198, 0.25, 0.1228], ["Ag", "4c", 0.0906, 0.25, 0.6282]], "relaxed_in": "r²SCAN", "before_relaxation": {"source": "a calculated one from the Open Quantum Materials Database", "space_group": "Pnma", "cell": {"a": 5.285, "b": 4.801, "c": 5.723}, "sites": [["Mg", "4c", 0.115, 0.25, 0.1226], ["Ag", "4c", 0.0947, 0.25, 0.6267]]}}, "values": {"formation_energy_eV_per_atom": -0.169, "energy_above_hull_meV_per_atom": 42, "cohesive_energy_eV_per_atom": 2.46, "band_gap_eV": 0.0, "states_at_fermi_level_per_eV_per_atom": 0.31, "unenhanced_sommerfeld_coefficient_mJ_per_K2_per_mol_of_atoms": 0.72, "density_g_per_cm3": 6.04, "volume_Å3_per_atom": 18.17, "magnetic_order": "none", "dimensions_of_bonding": 3, "is_polar": false, "nearest_neighbours_Å": {"Mg–Ag": 2.83}, "neighbours": {"Mg": "8 Ag at 2.83 to 3.16 Å and 4 Mg (2 at 3.03 and 2 at 3.05 Å) [anticuboctahedron]", "Ag": "8 Mg at 2.83 to 3.16 Å and 4 Ag (2 at 2.97 and 2 at 3.00 Å) [anticuboctahedron]"}, "lowest_mixture_of_other_formulas": [{"formula": "Mg3Ag4", "space_group": "I4/mmm", "share_of_atoms": 0.5, "formation_energy_eV_per_atom": -0.179, "structure_is_from": "Alexandria"}, {"formula": "Mg4Ag3", "space_group": "I4/mmm", "share_of_atoms": 0.5, "formation_energy_eV_per_atom": -0.186, "structure_is_from": "Alexandria"}], "energy_above_that_mixture_meV_per_atom": 13}, "measured": ["Measured on AgMg (Pm-3m): band gap 0 eV (metallic, no gap).", "Measured on MgAg (Pm-3m): density 6.042 g/cm³ (single crystal, 298 K).", "Measured on AgMg (beta', Pm-3m): density 6.033 g/cm³ (single crystal, 300 K).", "Measured on AgMg (beta', Pm-3m): density 6.07 g/cm³ (single crystal, 200 K).", "Measured on MgAg (B2, Pm-3m): formation enthalpy -37.6 kJ/mol.", "Measured on AgMg (β-brass type): formation enthalpy -36.9 kJ/mol, or -0.191 eV/atom (273 K).", "Measured on MgAg (Pm-3m): formation enthalpy -36.9 kJ/mol (273 K, tin solution calorimetry).", "Measured on MgAg (Pm-3m): volume 18.16 Å³/atom (diffraction).", "Measured on MgAg (Pm-3m): volume 17.64 Å³/atom (diffraction)."], "notes_on_the_results": {"notes": ["The crystal lies 42 meV per atom above another structure of this formula, a measured one (COD 1509456) in space group Pm-3m. That structure has a formation energy of −0.211 eV per atom and 18.1 Å³ per atom, and is listed with 2 atoms in its primitive cell. On its own mesh of k-points, that structure's gap is zero in r²SCAN.", "No lower state came from starting with parallel spins."]}, "run_times": {"relaxation_and_ground_state": ["The learned potential PET-MAD, first guess at the structure, which DFT may not use (8 atoms): 10 s on 4 vCPUs (Intel Xeon).", "r²SCAN single point, 5 runs (8 atoms): from 12 s (72 k-points, spin-polarised) to 33 s (630 k-points) on 4 vCPUs (Intel Xeon), summing to 1.8 min.", "r²SCAN relaxation (8 atoms, 256 k-points, 5 steps): 8 s on 16 vCPUs (Intel Xeon).", "r²SCAN single point with band energies (8 atoms, 300 k-points, bands at 270 k-points): 8 s on 16 vCPUs (Intel Xeon).", "Together these used 12 vCPU-minutes."]}}